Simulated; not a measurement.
{"material": "MoRh₃ on AlAs(001)", "family": "metallic compounds on III–V and II–VI semiconductors", "design": {"semiconductor": "AlAs", "face": "(001)", "contact": "MoRh3"}, "name": "MoRh₃ on AlAs(001)", "semiconductor": "AlAs", "semiconductor_face": "(001)", "contact": "MoRh3", "contact_structure": "relaxed from COD 1523677", "contact_space_group": "P6_3/mmc", "spin": "none, so any magnetic order is left out", "terminating_element": null, "segregated_element": null, "method": "Periodic cells of alternating semiconductor and contact, each with two interfaces and its own orientation of the contact, which takes the strain. The learned potential PET-MAD chose each cell's endings and arrangement. Our DFT code then relaxed all but the semiconductor's middle in r²SCAN (PAW, 480 eV). A barrier joins r²SCAN's Fermi level to the bulk's HSE06 band edges through the electrostatic potential in that middle, with spin–orbit coupling in the valence edge. It and the interface energy are means of the cell's two interfaces. The interface energy is against the bulk semiconductor and the strained contact, whose strain energy is the learned potential's, at the chemical potentials given, which are in the middle of any range that is left free, and against the pure element for any added atoms. That with no reservoir has each cell at the potentials that favour it least, of those that the two crystals allow. A relaxation has settled once its forces are under 0.12 eV/Å and the next step promises under 0.03 eV, or once they are under 0.35 eV/Å and two steps have gained under 0.03 eV.", "check_against_measurements": {"summary": "This method failed its comparison with measurements on such contacts. Against 47 published barriers of cleanly laid contacts on III–V crystals, nearly all pure metals and two on an antimony-covered face, it was 0.30 eV off (root mean square), and 0.19 eV too low on average. The difference between two contacts on one crystal was 0.22 eV off, which is worse than the 0.17 eV of predicting none, though the difference between two semiconductors under one metal did beat that. These compounds, the ordered alloys and interface energies are unchecked. So these values are this method's, and aren't known to be a real contact's.", "properties": {}}, "notes": ["arsenic's chemical potential is against its layers as r²SCAN relaxed them, which lie much further apart than in grey arsenic", "every interface is clean and at 0 K; the search lets the outer 3 to 4 Å of each crystal mix, which for a reactive metal can take up most or all of the contact, as that may be only 11 Å thick", "the search is short and can miss the lowest arrangement, and the barriers have no image lowering or band bending", "the k-mesh is shifted to leave out the zone's centre, so states at a band's very edge aren't sampled; a negative barrier means that the Fermi level lies in the band, and its size is rough", "VASP supplied the band edges' small steps from the k-mesh to the true extrema, and the spin–orbit shift"], "caution": "Some of these results are doubtful; see the notes after them.", "electron_barrier_eV": 0.97, "hole_barrier_eV": 1.02, "hse06_band_gap_eV": 1.99, "interface_energy_J_per_m2": 0.37, "interface_energy_with_no_reservoir_J_per_m2": 0.96, "values_are": "means over the cells", "cells_without_a_result": 0, "barrier_standard_error_eV": 0.1, "barrier_standard_error_is": "from the 0.14 eV by which such a contact's cells usually scatter", "chemical_potentials_against_the_elements_eV": {"Al": -0.63, "As": -0.63, "Mo": -0.52, "Rh": -0.17}, "cells": [{"contact_face": "(10-10)", "contact_strains_percent": [4.0, -1.8], "area_angstrom2": 96.7, "formula": "Al49As42Mo24Rh91", "electron_barrier_eV": 0.93, "hole_barrier_eV": 1.06, "interface_energy_J_per_m2": 0.35, "rough_electron_barriers_at_the_semiconductors_upper_and_lower_faces_from_the_field_in_its_middle_eV": [0.87, 1.0], "depth_of_the_deepest_atom_whose_bonding_differs_from_the_bulks_angstrom": 5.7, "k_mesh": [6, 2, 1], "largest_force_eV_per_angstrom": 0.102, "relaxation_settled": true, "thickest_mixed_layer_angstrom": 2.2, "contact_atoms": 115, "contact_atoms_over_3.6_angstrom_from_the_semiconductors": 64, "structure_from_the_learned_potential": {"lattice_angstrom": [[4.014, 4.014, 0.0], [-12.041, 12.041, 0.0], [2.464, -0.761, 36.936]], "species": ["Rh", "Rh", "Rh", "Rh", "Mo", "Mo", "Mo", "Mo", "Rh", "Rh", "Rh", "Rh", "Rh", "Rh", "Rh", "Rh", "Rh", "Rh", "Rh", "Rh", "Rh", "Rh", "Rh", "Al", "Al", "Al", "As", "Al", "Al", "Al", "Rh", "As", "As", "As", "As", "As", "Al", "Rh", "Rh", "Al", "Al", "Al", "Al", "Al", "As", "As", "As", "As", "As", "As", "Al", "Al", "Al", "Al", "Al", "Al", "As", "As", "As", "As", "As", "As", "Al", "Al", "Al", "Al", "Al", "Al", "As", "As", "As", "As", "As", "As", "Al", "Al", "Al", "Al", "Al", "Al", "As", "As", "As", "As", "As", "As", "Al", "Al", "Al", "Al", "Al", "Al", "As", "As", "As", "As", "As", "As", "Al", "Al", "Al", "Al", "Al", "Al", "As", "As", "As", "As", "As", "As", "Rh", "Al", "Al", "Al", "Al", "Al", "Al", "Al", "Rh", "Rh", "Rh", "Rh", "Rh", "Rh", "Rh", "Rh", "Rh", "Rh", "Rh", "Rh", "Rh", "Rh", "Rh", "Rh", "Mo", "Mo", "Mo", "Mo", "Rh", "Rh", "Rh", "Rh", "Mo", "Mo", "Mo", "Mo", "Rh", "Rh", "Rh", "Rh", "Rh", "Rh", "Rh", "Rh", "Rh", "Rh", "Rh", "Rh", "Rh", "Rh", "Rh", "Rh", "Rh", "Rh", "Rh", "Rh", "Rh", "Rh", "Rh", "Rh", "Mo", "Mo", "Mo", "Mo", "Mo", "Mo", "Mo", "Mo", "Rh", "Rh", "Rh", "Rh", "Rh", "Rh", "Rh", "Rh", "Rh", "Rh", "Rh", "Rh", "Rh", "Rh", "Rh", "Rh", "Rh", "Rh", "Rh", "Rh", "Rh", "Rh", "Rh", "Rh", "Mo", "Mo", "Mo", "Mo"], "cartesian_positions_angstrom": [[-6.392, 8.772, -12.683], [-0.4, 2.662, -12.662], [-9.485, 11.679, -12.656], [-3.433, 5.726, -12.672], [-4.447, 10.716, -12.722], [1.599, 4.676, -12.674], [-7.438, 13.725, -12.696], [-1.419, 7.734, -12.647], [-6.962, 11.313, -12.021], [-8.921, 9.112, -12.023], [-2.911, 3.186, -11.995], [2.128, 2.162, -11.956], [0.066, 0.136, -11.964], [-5.994, 6.259, -11.995], [-3.904, 8.264, -11.995], [-0.908, 5.162, -11.958], [-5.43, 9.947, -10.297], [-4.44, 4.73, -10.258], [-10.453, 10.384, -10.221], [-1.4, 1.715, -10.17], [-8.516, 12.568, -9.875], [-2.407, 6.764, -10.26], [0.631, 3.665, -10.08], [-7.942, 10.195, -10.04], [0.096, 6.218, -9.951], [1.068, 1.183, -9.958], [-2.025, 4.276, -9.916], [-4.896, 7.263, -9.988], [3.159, 3.096, -9.884], [-2.964, 9.335, -9.858], [-7.446, 7.81, -9.796], [-5.982, 12.188, -9.124], [-10.267, 11.69, -8.169], [1.681, 4.652, -8.086], [-1.461, 7.762, -8.155], [-5.838, 8.919, -8.14], [-0.516, 2.684, -7.968], [-0.872, 5.032, -7.913], [-5.684, 6.37, -7.905], [-3.712, 8.052, -7.084], [-3.963, 11.964, -7.261], [-7.961, 12.002, -7.29], [3.746, 3.864, -6.807], [-3.185, 4.171, -6.91], [-8.031, 9.995, -5.774], [-8.042, 13.837, -5.64], [-4.036, 6.1, -5.662], [-3.986, 10.068, -5.677], [0.001, 1.952, -5.658], [-0.002, 6.098, -5.696], [-6.021, 6.021, -4.257], [-6.021, 10.034, -4.257], [-2.007, 2.007, -4.257], [-2.007, 6.021, -4.257], [-10.034, 10.034, -4.257], [2.007, 2.007, -4.257], [-6.021, 8.028, -2.838], [-6.021, 12.041, -2.838], [-2.007, 4.014, -2.838], [-2.007, 8.028, -2.838], [-10.034, 12.041, -2.838], [2.007, 4.014, -2.838], [-4.014, 4.014, -1.419], [-4.014, 8.028, -1.419], [0.0, 0.0, -1.419], [0.0, 4.014, -1.419], [-8.028, 8.028, -1.419], [-8.028, 12.041, -1.419], [-4.014, 6.021, 0.0], [-4.014, 10.034, 0.0], [0.0, 2.007, 0.0], [0.0, 6.021, 0.0], [-8.028, 10.034, 0.0], [-8.028, 14.048, 0.0], [-2.007, 2.007, 1.419], [-2.007, 6.021, 1.419], [-10.034, 10.034, 1.419], [2.007, 2.007, 1.419], [-6.021, 6.021, 1.419], [-6.021, 10.034, 1.419], [-2.007, 4.014, 2.838], [-2.007, 8.028, 2.838], [-10.034, 12.041, 2.838], [2.007, 4.014, 2.838], [-6.021, 8.028, 2.838], [-6.021, 12.041, 2.838], [0.0, 0.0, 4.257], [0.0, 4.014, 4.257], [-8.028, 8.028, 4.257], [-8.028, 12.041, 4.257], [-4.014, 4.014, 4.257], [-4.014, 8.028, 4.257], [0.065, 2.004, 5.71], [-0.004, 6.016, 5.685], [-8.016, 10.035, 5.683], [-8.098, 14.051, 5.694], [-4.056, 6.02, 5.677], [-3.983, 10.038, 5.693], [-1.977, 2.032, 7.045], [-6.057, 14.028, 7.014], [-5.99, 10.033, 7.095], [-2.051, 6.036, 7.063], [-6.019, 6.02, 7.183], [2.012, 1.998, 7.246], [-6.102, 12.076, 8.496], [-1.996, 4.032, 8.488], [-2.04, 7.977, 8.557], [-5.925, 8.063, 8.551], [-10.081, 11.866, 8.63], [2.134, 4.147, 8.625], [2.056, 1.971, 9.759], [-3.972, 7.955, 10.272], [0.042, -0.074, 10.328], [-5.98, 5.949, 10.468], [-2.974, 2.964, 10.51], [-0.891, 5.01, 10.481], [-7.025, 10.896, 10.507], [-8.963, 8.934, 10.495], [-1.399, 7.473, 10.873], [-6.535, 8.436, 10.876], [-0.391, 2.522, 10.884], [-7.523, 13.38, 10.836], [-4.484, 10.408, 10.926], [1.541, 4.539, 10.899], [-9.476, 11.39, 10.892], [-3.445, 5.494, 10.897], [1.05, 0.935, 12.501], [3.062, 2.919, 12.484], [-2.968, 8.93, 12.582], [-4.959, 6.969, 12.573], [-5.991, 11.965, 12.605], [-1.94, 3.946, 12.606], [0.047, 5.962, 12.652], [-7.988, 9.944, 12.652], [0.554, 3.411, 13.202], [-8.488, 12.496, 13.196], [-5.452, 9.474, 13.231], [-2.484, 6.433, 13.222], [2.561, 5.434, 13.256], [-10.5, 10.463, 13.247], [-4.463, 4.454, 13.275], [-3.465, 11.45, 13.277], [-8.999, 8.948, 14.864], [0.044, -0.079, 14.78], [-2.953, 2.942, 14.864], [-5.975, 5.945, 14.842], [-6.975, 10.965, 14.906], [2.056, 1.932, 14.847], [-0.959, 4.938, 14.908], [-3.968, 7.95, 14.894], [-9.508, 11.451, 15.606], [-0.458, 2.414, 15.617], [-3.476, 5.435, 15.635], [-6.495, 8.435, 15.626], [-7.476, 13.486, 15.618], [1.573, 4.451, 15.614], [-1.441, 7.468, 15.627], [-4.459, 10.467, 15.637], [-8.0, 9.948, 17.21], [1.042, 0.917, 17.197], [-1.965, 3.926, 17.215], [-4.981, 6.939, 17.215], [-5.97, 11.977, 17.217], [3.063, 2.941, 17.2], [0.063, 5.954, 17.212], [-2.951, 8.967, 17.215], [-8.49, 12.464, 17.953], [0.551, 3.434, 17.954], [-2.458, 6.447, 17.959], [-5.478, 9.455, 17.957], [-10.497, 10.463, 17.972], [-1.456, 1.428, 17.969], [-4.468, 4.441, 17.98], [-7.482, 7.454, 17.987], [-6.985, 10.963, 19.535], [2.049, 1.93, 19.525], [-0.953, 4.941, 19.541], [-3.973, 7.95, 19.53], [-8.993, 8.959, 19.569], [0.044, -0.077, 19.555], [-2.959, 2.932, 19.563], [-5.973, 5.944, 19.566], [-7.502, 13.458, 20.31], [1.544, 4.427, 20.312], [-1.466, 7.437, 20.307], [-4.487, 10.448, 20.301], [-9.484, 11.477, 20.313], [-0.442, 2.44, 20.314], [-3.447, 5.455, 20.309], [-6.469, 8.468, 20.304], [-6.009, 11.935, 21.901], [3.037, 2.917, 21.908], [0.036, 5.931, 21.9], [-2.972, 8.949, 21.891], [-7.979, 9.971, 21.905], [1.055, 0.934, 21.915], [-1.937, 3.953, 21.903], [-4.942, 6.98, 21.896], [-10.508, 10.448, 22.626], [-1.469, 1.426, 22.648], [-4.454, 4.44, 22.608], [-7.485, 7.453, 22.586], [-8.492, 12.46, 22.689], [0.551, 3.439, 22.667], [-2.455, 6.461, 22.674], [-5.48, 9.462, 22.72]]}, "structure_relaxed_in_r2scan": {"lattice_angstrom": [[4.014, 4.014, 0.0], [-12.041, 12.041, 0.0], [2.473, -0.781, 36.883]], "species": ["Rh", "Rh", "Rh", "Rh", "Mo", "Mo", "Mo", "Mo", "Rh", "Rh", "Rh", "Rh", "Rh", "Rh", "Rh", "Rh", "Rh", "Rh", "Rh", "Rh", "Rh", "Rh", "Rh", "Al", "Al", "Al", "As", "Al", "Al", "Al", "Rh", "As", "As", "As", "As", "As", "Al", "Rh", "Rh", "Al", "Al", "Al", "Al", "Al", "As", "As", "As", "As", "As", "As", "Al", "Al", "Al", "Al", "Al", "Al", "As", "As", "As", "As", "As", "As", "Al", "Al", "Al", "Al", "Al", "Al", "As", "As", "As", "As", "As", "As", "Al", "Al", "Al", "Al", "Al", "Al", "As", "As", "As", "As", "As", "As", "Al", "Al", "Al", "Al", "Al", "Al", "As", "As", "As", "As", "As", "As", "Al", "Al", "Al", "Al", "Al", "Al", "As", "As", "As", "As", "As", "As", "Rh", "Al", "Al", "Al", "Al", "Al", "Al", "Al", "Rh", "Rh", "Rh", "Rh", "Rh", "Rh", "Rh", "Rh", "Rh", "Rh", "Rh", "Rh", "Rh", "Rh", "Rh", "Rh", "Mo", "Mo", "Mo", "Mo", "Rh", "Rh", "Rh", "Rh", "Mo", "Mo", "Mo", "Mo", "Rh", "Rh", "Rh", "Rh", "Rh", "Rh", "Rh", "Rh", "Rh", "Rh", "Rh", "Rh", "Rh", "Rh", "Rh", "Rh", "Rh", "Rh", "Rh", "Rh", "Rh", "Rh", "Rh", "Rh", "Mo", "Mo", "Mo", "Mo", "Mo", "Mo", "Mo", "Mo", "Rh", "Rh", "Rh", "Rh", "Rh", "Rh", "Rh", "Rh", "Rh", "Rh", "Rh", "Rh", "Rh", "Rh", "Rh", "Rh", "Rh", "Rh", "Rh", "Rh", "Rh", "Rh", "Rh", "Rh", "Mo", "Mo", "Mo", "Mo"], "cartesian_positions_angstrom": [[-6.413, 8.808, -12.638], [-0.412, 2.65, -12.618], [-9.477, 11.683, -12.595], [-3.441, 5.77, -12.638], [-4.446, 10.752, -12.752], [1.602, 4.718, -12.649], [-7.447, 13.721, -12.699], [-1.432, 7.761, -12.637], [-6.959, 11.327, -11.99], [-8.938, 9.131, -11.99], [-2.914, 3.235, -11.988], [2.11, 2.184, -11.941], [0.069, 0.116, -11.95], [-6.004, 6.308, -11.982], [-3.928, 8.311, -12.003], [-0.904, 5.184, -11.961], [-5.378, 10.011, -10.312], [-4.44, 4.755, -10.311], [-10.478, 10.419, -10.222], [-1.418, 1.732, -10.211], [-8.553, 12.583, -9.893], [-2.384, 6.817, -10.314], [0.638, 3.693, -10.084], [-7.947, 10.213, -10.015], [0.078, 6.249, -9.888], [1.03, 1.204, -9.957], [-2.034, 4.325, -9.891], [-4.846, 7.284, -9.973], [3.138, 3.106, -9.853], [-2.925, 9.348, -9.84], [-7.368, 7.85, -9.863], [-5.969, 12.225, -9.117], [-10.256, 11.73, -8.159], [1.733, 4.653, -8.078], [-1.484, 7.851, -8.138], [-5.86, 8.986, -8.15], [-0.523, 2.638, -7.985], [-0.812, 4.955, -7.862], [-5.712, 6.468, -7.875], [-3.72, 8.031, -7.069], [-3.963, 11.927, -7.295], [-7.931, 11.998, -7.31], [3.781, 3.875, -6.77], [-3.198, 4.12, -6.937], [-8.025, 9.974, -5.787], [-8.035, 13.823, -5.643], [-4.033, 6.065, -5.657], [-4.0, 10.048, -5.675], [0.004, 1.963, -5.64], [-0.007, 6.084, -5.674], [-6.021, 6.021, -4.257], [-6.021, 10.034, -4.257], [-2.007, 2.007, -4.257], [-2.007, 6.021, -4.257], [-10.034, 10.034, -4.257], [2.007, 2.007, -4.257], [-6.021, 8.028, -2.838], [-6.021, 12.041, -2.838], [-2.007, 4.014, -2.838], [-2.007, 8.028, -2.838], [-10.034, 12.041, -2.838], [2.007, 4.014, -2.838], [-4.014, 4.014, -1.419], [-4.014, 8.028, -1.419], [0.0, 0.0, -1.419], [0.0, 4.014, -1.419], [-8.028, 8.028, -1.419], [-8.028, 12.041, -1.419], [-4.014, 6.021, 0.0], [-4.014, 10.034, 0.0], [0.0, 2.007, 0.0], [0.0, 6.021, 0.0], [-8.028, 10.034, 0.0], [-8.028, 14.048, 0.0], [-2.007, 2.007, 1.419], [-2.007, 6.021, 1.419], [-10.034, 10.034, 1.419], [2.007, 2.007, 1.419], [-6.021, 6.021, 1.419], [-6.021, 10.034, 1.419], [-2.007, 4.014, 2.838], [-2.007, 8.028, 2.838], [-10.034, 12.041, 2.838], [2.007, 4.014, 2.838], [-6.021, 8.028, 2.838], [-6.021, 12.041, 2.838], [0.0, 0.0, 4.257], [0.0, 4.014, 4.257], [-8.028, 8.028, 4.257], [-8.028, 12.041, 4.257], [-4.014, 4.014, 4.257], [-4.014, 8.028, 4.257], [0.055, 2.002, 5.708], [-0.01, 6.016, 5.688], [-8.01, 10.036, 5.686], [-8.094, 14.053, 5.692], [-4.052, 6.017, 5.666], [-3.981, 10.04, 5.678], [-1.984, 2.042, 7.055], [-6.054, 14.014, 7.019], [-5.974, 10.046, 7.097], [-2.059, 6.023, 7.07], [-6.018, 6.017, 7.17], [2.008, 1.996, 7.247], [-6.08, 12.065, 8.476], [-2.017, 4.035, 8.472], [-2.092, 7.982, 8.538], [-5.886, 8.06, 8.526], [-10.072, 11.88, 8.63], [2.162, 4.126, 8.623], [2.039, 1.966, 9.768], [-3.973, 7.954, 10.294], [0.044, -0.069, 10.391], [-5.977, 5.949, 10.538], [-2.968, 2.965, 10.535], [-0.902, 4.993, 10.47], [-7.022, 10.917, 10.495], [-8.968, 8.93, 10.516], [-1.424, 7.444, 10.858], [-6.508, 8.467, 10.854], [-0.385, 2.51, 10.924], [-7.537, 13.402, 10.889], [-4.475, 10.421, 10.956], [1.541, 4.516, 10.916], [-9.477, 11.412, 10.911], [-3.464, 5.484, 10.933], [1.066, 0.951, 12.534], [3.047, 2.909, 12.523], [-2.973, 8.938, 12.598], [-4.956, 6.965, 12.597], [-5.994, 11.978, 12.614], [-1.937, 3.939, 12.617], [0.051, 5.971, 12.64], [-7.992, 9.941, 12.636], [0.577, 3.448, 13.226], [-8.51, 12.465, 13.224], [-5.47, 9.472, 13.233], [-2.464, 6.439, 13.228], [2.574, 5.432, 13.229], [-10.507, 10.477, 13.226], [-4.464, 4.461, 13.248], [-3.47, 11.45, 13.248], [-8.991, 8.953, 14.855], [0.047, -0.077, 14.788], [-2.957, 2.943, 14.855], [-5.974, 5.948, 14.838], [-6.98, 10.957, 14.906], [2.055, 1.934, 14.869], [-0.954, 4.949, 14.91], [-3.968, 7.957, 14.9], [-9.507, 11.452, 15.606], [-0.459, 2.424, 15.609], [-3.478, 5.436, 15.62], [-6.494, 8.436, 15.616], [-7.474, 13.483, 15.607], [1.576, 4.457, 15.607], [-1.443, 7.472, 15.613], [-4.458, 10.475, 15.623], [-7.998, 9.952, 17.218], [1.041, 0.922, 17.205], [-1.958, 3.936, 17.216], [-4.975, 6.95, 17.214], [-5.977, 11.971, 17.219], [3.063, 2.942, 17.203], [0.063, 5.956, 17.212], [-2.956, 8.965, 17.216], [-8.491, 12.471, 17.94], [0.556, 3.439, 17.939], [-2.457, 6.448, 17.939], [-5.473, 9.462, 17.94], [-10.501, 10.46, 17.963], [-1.452, 1.432, 17.96], [-4.461, 4.446, 17.962], [-7.486, 7.454, 17.968], [-6.986, 10.965, 19.516], [2.051, 1.934, 19.516], [-0.948, 4.946, 19.524], [-3.967, 7.953, 19.508], [-8.998, 8.954, 19.558], [0.046, -0.076, 19.547], [-2.955, 2.936, 19.549], [-5.969, 5.955, 19.55], [-7.505, 13.461, 20.283], [1.552, 4.432, 20.281], [-1.46, 7.444, 20.268], [-4.487, 10.448, 20.269], [-9.486, 11.476, 20.279], [-0.437, 2.446, 20.28], [-3.448, 5.454, 20.268], [-6.467, 8.477, 20.267], [-6.009, 11.943, 21.89], [3.041, 2.921, 21.903], [0.045, 5.934, 21.872], [-2.961, 8.962, 21.862], [-7.992, 9.96, 21.886], [1.05, 0.928, 21.89], [-1.938, 3.96, 21.876], [-4.945, 6.978, 21.875], [-10.504, 10.456, 22.607], [-1.464, 1.436, 22.63], [-4.448, 4.443, 22.576], [-7.484, 7.453, 22.564], [-8.49, 12.443, 22.668], [0.553, 3.436, 22.649], [-2.451, 6.476, 22.644], [-5.483, 9.462, 22.684]]}}, {"contact_face": "(10-10)", "contact_strains_percent": [5.9, -3.6], "area_angstrom2": 96.7, "formula": "Al55As49Mo24Rh88", "electron_barrier_eV": 1.01, "hole_barrier_eV": 0.98, "interface_energy_J_per_m2": 0.39, "rough_electron_barriers_at_the_semiconductors_upper_and_lower_faces_from_the_field_in_its_middle_eV": [0.92, 1.11], "k_mesh": [4, 4, 1], "largest_force_eV_per_angstrom": 0.074, "relaxation_settled": true, "thickest_mixed_layer_angstrom": 2.3, "contact_atoms": 112, "contact_atoms_over_3.6_angstrom_from_the_semiconductors": 67, "structure_from_the_learned_potential": {"lattice_angstrom": [[4.014, 8.028, 0.0], [-8.028, 8.028, 0.0], [-1.265, -3.028, 39.71]], "species": ["Mo", "Rh", "Rh", "Rh", "Mo", "Mo", "Mo", "Rh", "Rh", "Rh", "Rh", "Rh", "Rh", "Rh", "Rh", "Rh", "Rh", "Al", "Al", "Al", "Rh", "As", "As", "Al", "Al", "Al", "Rh", "Al", "Rh", "Rh", "Rh", "Rh", "As", "As", "As", "As", "Al", "Al", "Al", "Al", "Al", "Al", "As", "As", "As", "As", "As", "As", "Al", "Al", "Al", "Al", "Al", "Al", "As", "As", "As", "As", "As", "As", "Al", "Al", "Al", "Al", "Al", "Al", "As", "As", "As", "As", "As", "As", "Al", "Al", "Al", "Al", "Al", "Al", "As", "As", "As", "As", "As", "As", "Al", "Al", "Al", "Al", "Al", "Al", "As", "As", "As", "As", "As", "As", "Al", "Al", "Al", "Al", "Al", "Al", "As", "As", "As", "As", "As", "As", "Al", "Al", "Al", "Al", "Al", "Al", "As", "As", "As", "As", "As", "Rh", "Rh", "Al", "Al", "Al", "Al", "Al", "Al", "As", "As", "Rh", "Rh", "Rh", "Rh", "Rh", "Rh", "Rh", "Rh", "Rh", "Rh", "Rh", "Rh", "Rh", "Rh", "Rh", "Mo", "Mo", "Mo", "Mo", "Rh", "Rh", "Rh", "Rh", "Rh", "Rh", "Rh", "Rh", "Mo", "Mo", "Mo", "Mo", "Rh", "Rh", "Rh", "Rh", "Rh", "Rh", "Rh", "Rh", "Rh", "Rh", "Rh", "Rh", "Rh", "Rh", "Rh", "Rh", "Mo", "Mo", "Mo", "Mo", "Rh", "Rh", "Rh", "Rh", "Rh", "Rh", "Rh", "Rh", "Mo", "Mo", "Mo", "Mo", "Rh", "Rh", "Rh", "Rh", "Rh", "Rh", "Rh", "Rh", "Rh", "Rh", "Rh", "Rh", "Rh", "Rh", "Rh", "Rh", "Mo", "Mo", "Mo", "Mo", "Rh", "Rh", "Rh", "Rh"], "cartesian_positions_angstrom": [[2.567, 6.924, -15.754], [-4.832, 9.918, -15.666], [0.047, 7.938, -15.636], [-2.966, 14.101, -15.609], [0.679, 2.966, -15.652], [-4.393, 4.924, -15.521], [-2.392, 9.012, -15.554], [-1.86, 3.822, -15.43], [-5.156, 12.443, -14.928], [-2.622, 11.572, -14.827], [-2.184, 6.419, -14.782], [0.372, 5.429, -14.805], [-7.079, 8.64, -14.718], [2.32, 9.257, -14.678], [-0.156, 10.434, -14.67], [-4.709, 7.361, -14.662], [-4.668, 14.667, -13.404], [0.984, 7.602, -13.342], [-5.606, 10.235, -13.317], [-2.103, 13.773, -13.23], [-0.208, 3.18, -13.196], [-2.912, 8.021, -13.115], [-3.045, 3.488, -12.809], [-1.975, 10.422, -12.784], [-1.154, 5.415, -12.775], [1.624, 4.831, -12.691], [-3.997, 12.109, -12.546], [-7.418, 8.39, -12.268], [-3.643, 5.853, -12.221], [-5.02, 8.262, -11.843], [0.07, 9.496, -11.77], [2.402, 7.949, -11.088], [-0.003, 6.885, -11.043], [-3.937, 10.305, -10.978], [-0.308, 2.223, -10.961], [-3.977, 13.945, -10.961], [-5.497, 6.06, -10.315], [-2.396, 6.064, -10.09], [-1.586, 9.962, -9.982], [-6.134, 9.805, -9.908], [1.481, 10.098, -9.9], [1.923, 6.018, -9.59], [-1.885, 12.085, -8.683], [-2.097, 4.106, -8.552], [-2.078, 8.009, -8.534], [-5.954, 7.85, -8.51], [-6.059, 11.91, -8.489], [2.033, 8.139, -8.381], [-3.923, 12.043, -7.219], [-0.061, 3.989, -7.119], [-0.04, 12.09, -7.088], [-0.086, 8.0, -7.094], [-4.011, 8.068, -7.056], [-7.942, 7.993, -7.06], [0.004, 1.996, -5.678], [-0.008, 5.994, -5.684], [-0.009, 10.04, -5.695], [-4.016, 6.047, -5.649], [-4.003, 10.089, -5.692], [-4.008, 14.0, -5.695], [-2.007, 14.048, -4.257], [-6.021, 10.034, -4.257], [2.007, 6.021, -4.257], [-2.007, 2.007, -4.257], [-2.007, 6.021, -4.257], [-2.007, 10.034, -4.257], [-6.021, 8.028, -2.838], [2.007, 4.014, -2.838], [2.007, 8.028, -2.838], [-2.007, 4.014, -2.838], [-2.007, 8.028, -2.838], [-2.007, 12.041, -2.838], [-4.014, 4.014, -1.419], [-4.014, 8.028, -1.419], [-4.014, 12.041, -1.419], [0.0, 0.0, -1.419], [0.0, 4.014, -1.419], [0.0, 8.028, -1.419], [-4.014, 6.021, 0.0], [-4.014, 10.034, 0.0], [-4.014, 14.048, 0.0], [0.0, 2.007, 0.0], [0.0, 6.021, 0.0], [0.0, 10.034, 0.0], [2.007, 10.034, 1.419], [-2.007, 6.021, 1.419], [-2.007, 10.034, 1.419], [-6.021, 6.021, 1.419], [-6.021, 10.034, 1.419], [2.007, 6.021, 1.419], [-2.007, 4.014, 2.838], [-2.007, 8.028, 2.838], [-2.007, 12.041, 2.838], [-6.021, 8.028, 2.838], [2.007, 4.014, 2.838], [2.007, 8.028, 2.838], [0.0, 0.0, 4.257], [0.0, 4.014, 4.257], [0.0, 8.028, 4.257], [-4.014, 4.014, 4.257], [-4.014, 8.028, 4.257], [-4.014, 12.041, 4.257], [0.116, 2.014, 5.752], [-0.121, 5.983, 5.698], [0.016, 10.032, 5.709], [-4.054, 6.004, 5.765], [-4.015, 10.035, 5.633], [-4.013, 14.082, 5.608], [1.971, 5.648, 6.891], [2.067, 9.795, 7.058], [-2.05, 10.12, 7.071], [-6.108, 6.184, 7.148], [-5.848, 10.589, 7.197], [-2.076, 5.881, 7.248], [2.015, 7.625, 8.409], [-2.736, 12.167, 8.441], [-5.705, 8.392, 8.518], [-2.126, 8.075, 8.519], [-2.113, 3.606, 8.665], [-5.259, 12.402, 8.756], [-3.901, 8.283, 10.251], [-0.999, 5.181, 10.252], [-1.633, 9.97, 10.288], [-4.261, 10.732, 10.274], [0.793, 8.822, 10.306], [3.444, 8.027, 10.342], [-6.27, 6.782, 10.34], [1.172, 3.646, 10.325], [-3.838, 5.696, 10.367], [1.192, 6.345, 10.638], [0.533, 11.289, 10.712], [-0.934, 2.479, 10.754], [-1.919, 12.402, 10.773], [-6.444, 9.286, 10.798], [-1.352, 7.529, 10.813], [-4.318, 13.54, 10.917], [-2.42, 5.387, 12.354], [-5.457, 11.421, 12.387], [-2.967, 10.379, 12.394], [-4.877, 6.497, 12.429], [2.109, 8.445, 12.43], [0.142, 4.48, 12.439], [-0.422, 9.437, 12.508], [-7.431, 7.406, 12.554], [-0.113, 6.933, 13.115], [-2.167, 2.908, 13.128], [-3.156, 12.898, 13.156], [-5.167, 8.94, 13.174], [0.33, 1.921, 13.162], [-0.666, 11.957, 13.17], [2.374, 5.922, 13.187], [-2.635, 7.905, 13.179], [-1.159, 4.922, 14.735], [0.866, 8.93, 14.775], [-4.166, 10.939, 14.75], [-6.146, 6.911, 14.79], [1.345, 3.914, 14.729], [3.358, 7.942, 14.756], [-1.671, 9.941, 14.728], [-3.658, 5.917, 14.719], [1.105, 6.406, 15.549], [-0.915, 2.408, 15.541], [-1.907, 12.423, 15.561], [-3.91, 8.415, 15.539], [-4.4, 13.464, 15.551], [-6.408, 9.446, 15.519], [-3.402, 3.431, 15.536], [-1.386, 7.444, 15.536], [-5.41, 11.449, 17.083], [-7.413, 7.446, 17.095], [-0.393, 9.447, 17.093], [-2.396, 5.435, 17.076], [0.088, 4.407, 17.076], [2.094, 8.427, 17.104], [-2.921, 10.424, 17.101], [-4.913, 6.413, 17.087], [2.357, 5.924, 17.895], [0.34, 1.913, 17.892], [-0.657, 11.945, 17.897], [-2.646, 7.927, 17.902], [-3.159, 12.948, 17.897], [-5.16, 8.931, 17.88], [-2.175, 2.92, 17.887], [-0.15, 6.924, 17.894], [1.349, 3.928, 19.417], [3.358, 7.922, 19.444], [-1.646, 9.934, 19.462], [-3.654, 5.92, 19.429], [-4.158, 10.942, 19.415], [-6.163, 6.921, 19.419], [0.845, 8.932, 19.436], [-1.166, 4.924, 19.416], [-4.422, 13.436, 20.245], [-6.426, 9.425, 20.2], [-3.442, 3.387, 20.266], [-1.392, 7.418, 20.26], [-1.905, 12.454, 20.255], [-3.872, 8.459, 20.24], [-0.918, 2.414, 20.208], [1.122, 6.451, 20.258], [-2.884, 10.444, 21.844], [-4.859, 6.444, 21.759], [2.119, 8.438, 21.819], [0.062, 4.444, 21.725], [-5.445, 11.433, 21.733], [-7.401, 7.41, 21.743], [-0.403, 9.413, 21.882], [-2.448, 5.402, 21.776], [-3.143, 12.964, 22.648], [-5.148, 8.948, 22.576], [-2.202, 2.897, 22.637], [-0.123, 6.908, 22.72], [-0.683, 11.957, 22.606], [-2.614, 7.916, 22.618], [0.33, 1.91, 22.494], [2.373, 5.922, 22.599]]}, "structure_relaxed_in_r2scan": {"lattice_angstrom": [[4.014, 8.028, 0.0], [-8.028, 8.028, 0.0], [-1.241, -3.024, 39.701]], "species": ["Mo", "Rh", "Rh", "Rh", "Mo", "Mo", "Mo", "Rh", "Rh", "Rh", "Rh", "Rh", "Rh", "Rh", "Rh", "Rh", "Rh", "Al", "Al", "Al", "Rh", "As", "As", "Al", "Al", "Al", "Rh", "Al", "Rh", "Rh", "Rh", "Rh", "As", "As", "As", "As", "Al", "Al", "Al", "Al", "Al", "Al", "As", "As", "As", "As", "As", "As", "Al", "Al", "Al", "Al", "Al", "Al", "As", "As", "As", "As", "As", "As", "Al", "Al", "Al", "Al", "Al", "Al", "As", "As", "As", "As", "As", "As", "Al", "Al", "Al", "Al", "Al", "Al", "As", "As", "As", "As", "As", "As", "Al", "Al", "Al", "Al", "Al", "Al", "As", "As", "As", "As", "As", "As", "Al", "Al", "Al", "Al", "Al", "Al", "As", "As", "As", "As", "As", "As", "Al", "Al", "Al", "Al", "Al", "Al", "As", "As", "As", "As", "As", "Rh", "Rh", "Al", "Al", "Al", "Al", "Al", "Al", "As", "As", "Rh", "Rh", "Rh", "Rh", "Rh", "Rh", "Rh", "Rh", "Rh", "Rh", "Rh", "Rh", "Rh", "Rh", "Rh", "Mo", "Mo", "Mo", "Mo", "Rh", "Rh", "Rh", "Rh", "Rh", "Rh", "Rh", "Rh", "Mo", "Mo", "Mo", "Mo", "Rh", "Rh", "Rh", "Rh", "Rh", "Rh", "Rh", "Rh", "Rh", "Rh", "Rh", "Rh", "Rh", "Rh", "Rh", "Rh", "Mo", "Mo", "Mo", "Mo", "Rh", "Rh", "Rh", "Rh", "Rh", "Rh", "Rh", "Rh", "Mo", "Mo", "Mo", "Mo", "Rh", "Rh", "Rh", "Rh", "Rh", "Rh", "Rh", "Rh", "Rh", "Rh", "Rh", "Rh", "Rh", "Rh", "Rh", "Rh", "Mo", "Mo", "Mo", "Mo", "Rh", "Rh", "Rh", "Rh"], "cartesian_positions_angstrom": [[2.532, 6.916, -15.725], [-4.843, 9.902, -15.678], [0.012, 7.947, -15.642], [-3.015, 14.144, -15.618], [0.658, 2.959, -15.665], [-4.416, 4.925, -15.552], [-2.404, 9.006, -15.526], [-1.863, 3.793, -15.476], [-5.162, 12.443, -14.898], [-2.587, 11.612, -14.821], [-2.238, 6.356, -14.775], [0.331, 5.412, -14.795], [-7.101, 8.663, -14.7], [2.282, 9.251, -14.669], [-0.156, 10.463, -14.666], [-4.73, 7.344, -14.677], [-4.666, 14.65, -13.353], [0.953, 7.575, -13.349], [-5.611, 10.23, -13.332], [-2.099, 13.747, -13.24], [-0.214, 3.147, -13.197], [-2.947, 8.02, -13.143], [-3.04, 3.512, -12.817], [-1.979, 10.417, -12.786], [-1.144, 5.404, -12.754], [1.605, 4.808, -12.681], [-4.016, 12.103, -12.506], [-7.389, 8.39, -12.272], [-3.612, 5.859, -12.173], [-5.007, 8.267, -11.807], [0.099, 9.507, -11.791], [2.422, 7.974, -11.09], [0.022, 6.904, -11.058], [-3.897, 10.297, -10.942], [-0.311, 2.223, -10.952], [-3.932, 13.948, -10.938], [-5.46, 6.022, -10.306], [-2.386, 6.068, -10.06], [-1.559, 9.951, -9.991], [-6.127, 9.848, -9.907], [1.474, 10.114, -9.89], [1.955, 6.017, -9.612], [-1.885, 12.076, -8.679], [-2.084, 4.103, -8.535], [-2.061, 8.014, -8.525], [-5.944, 7.864, -8.531], [-6.073, 11.921, -8.475], [2.043, 8.134, -8.389], [-3.924, 12.047, -7.212], [-0.07, 3.991, -7.097], [-0.032, 12.088, -7.082], [-0.071, 7.999, -7.094], [-4.007, 8.076, -7.063], [-7.934, 7.997, -7.079], [0.006, 1.991, -5.672], [-0.006, 6.001, -5.674], [-0.009, 10.038, -5.687], [-4.017, 6.053, -5.65], [-4.005, 10.091, -5.686], [-4.008, 14.008, -5.696], [-2.007, 14.048, -4.257], [-6.021, 10.034, -4.257], [2.007, 6.021, -4.257], [-2.007, 2.007, -4.257], [-2.007, 6.021, -4.257], [-2.007, 10.034, -4.257], [-6.021, 8.028, -2.838], [2.007, 4.014, -2.838], [2.007, 8.028, -2.838], [-2.007, 4.014, -2.838], [-2.007, 8.028, -2.838], [-2.007, 12.041, -2.838], [-4.014, 4.014, -1.419], [-4.014, 8.028, -1.419], [-4.014, 12.041, -1.419], [0.0, 0.0, -1.419], [0.0, 4.014, -1.419], [0.0, 8.028, -1.419], [-4.014, 6.021, 0.0], [-4.014, 10.034, 0.0], [-4.014, 14.048, 0.0], [0.0, 2.007, 0.0], [0.0, 6.021, 0.0], [0.0, 10.034, 0.0], [2.007, 10.034, 1.419], [-2.007, 6.021, 1.419], [-2.007, 10.034, 1.419], [-6.021, 6.021, 1.419], [-6.021, 10.034, 1.419], [2.007, 6.021, 1.419], [-2.007, 4.014, 2.838], [-2.007, 8.028, 2.838], [-2.007, 12.041, 2.838], [-6.021, 8.028, 2.838], [2.007, 4.014, 2.838], [2.007, 8.028, 2.838], [0.0, 0.0, 4.257], [0.0, 4.014, 4.257], [0.0, 8.028, 4.257], [-4.014, 4.014, 4.257], [-4.014, 8.028, 4.257], [-4.014, 12.041, 4.257], [0.115, 2.014, 5.745], [-0.147, 5.989, 5.69], [0.019, 10.027, 5.704], [-4.072, 6.002, 5.761], [-4.012, 10.034, 5.633], [-4.019, 14.087, 5.6], [1.946, 5.648, 6.865], [2.07, 9.776, 7.054], [-2.038, 10.113, 7.072], [-6.12, 6.197, 7.153], [-5.858, 10.62, 7.187], [-2.102, 5.87, 7.249], [2.034, 7.621, 8.382], [-2.73, 12.162, 8.41], [-5.681, 8.422, 8.535], [-2.163, 8.065, 8.517], [-2.117, 3.58, 8.659], [-5.225, 12.443, 8.721], [-3.886, 8.351, 10.285], [-0.99, 5.152, 10.26], [-1.617, 9.961, 10.344], [-4.219, 10.8, 10.287], [0.797, 8.819, 10.302], [3.431, 8.03, 10.339], [-6.285, 6.769, 10.359], [1.211, 3.666, 10.326], [-3.806, 5.723, 10.354], [1.186, 6.343, 10.66], [0.549, 11.286, 10.726], [-0.922, 2.502, 10.75], [-1.905, 12.39, 10.762], [-6.436, 9.289, 10.799], [-1.37, 7.494, 10.798], [-4.324, 13.49, 10.93], [-2.429, 5.369, 12.371], [-5.467, 11.398, 12.407], [-2.963, 10.383, 12.41], [-4.873, 6.489, 12.407], [2.105, 8.436, 12.426], [0.15, 4.488, 12.429], [-0.422, 9.425, 12.496], [-7.448, 7.401, 12.526], [-0.113, 6.944, 13.138], [-2.16, 2.905, 13.127], [-3.143, 12.906, 13.171], [-5.18, 8.924, 13.18], [0.334, 1.922, 13.171], [-0.658, 11.947, 13.172], [2.391, 5.914, 13.182], [-2.624, 7.906, 13.163], [-1.152, 4.92, 14.732], [0.872, 8.933, 14.786], [-4.159, 10.941, 14.757], [-6.142, 6.903, 14.778], [1.354, 3.922, 14.719], [3.36, 7.936, 14.74], [-1.666, 9.933, 14.723], [-3.65, 5.916, 14.696], [1.116, 6.407, 15.546], [-0.915, 2.401, 15.536], [-1.906, 12.416, 15.561], [-3.902, 8.414, 15.526], [-4.391, 13.466, 15.553], [-6.4, 9.442, 15.51], [-3.401, 3.432, 15.537], [-1.371, 7.451, 15.534], [-5.415, 11.452, 17.078], [-7.404, 7.451, 17.083], [-0.392, 9.446, 17.1], [-2.395, 5.439, 17.061], [0.087, 4.403, 17.065], [2.104, 8.428, 17.105], [-2.916, 10.424, 17.099], [-4.904, 6.416, 17.077], [2.365, 5.922, 17.895], [0.346, 1.916, 17.891], [-0.653, 11.944, 17.897], [-2.638, 7.926, 17.898], [-3.152, 12.954, 17.904], [-5.15, 8.934, 17.868], [-2.165, 2.926, 17.884], [-0.148, 6.919, 17.894], [1.356, 3.936, 19.409], [3.364, 7.913, 19.435], [-1.652, 9.934, 19.472], [-3.652, 5.918, 19.409], [-4.158, 10.947, 19.413], [-6.146, 6.926, 19.414], [0.855, 8.927, 19.43], [-1.161, 4.923, 19.412], [-4.419, 13.432, 20.243], [-6.426, 9.428, 20.178], [-3.448, 3.381, 20.25], [-1.379, 7.416, 20.25], [-1.918, 12.456, 20.252], [-3.871, 8.463, 20.218], [-0.921, 2.406, 20.196], [1.124, 6.447, 20.252], [-2.892, 10.438, 21.844], [-4.848, 6.461, 21.737], [2.138, 8.443, 21.807], [0.069, 4.438, 21.727], [-5.464, 11.418, 21.729], [-7.392, 7.422, 21.734], [-0.402, 9.418, 21.859], [-2.446, 5.382, 21.745], [-3.137, 12.973, 22.655], [-5.134, 8.95, 22.598], [-2.195, 2.892, 22.647], [-0.128, 6.898, 22.71], [-0.668, 11.974, 22.592], [-2.62, 7.896, 22.598], [0.343, 1.912, 22.487], [2.378, 5.916, 22.605]]}}], "notes_on_the_results": {"notes": ["in all of its cells the two crystals have mixed, so the interface isn't abrupt: the barrier there is that of the mixed layer found, and not of the contact's own crystal and face, and the interface energy includes the heat of that reaction, as far as this thin cell and short search let it go", "the search could add or remove atoms at the chemical potentials given, as if from a reservoir, and the interface energy includes what that gained; had the two crystals been their only source, with pure elements left over, the same cells would give 0.96 J/m², or less if those elements reacted in turn"]}, "run_times": ["structure search with the learned potential PET-MAD, 4 runs (157 to 216 atoms): 843 to 1,157 s each on 16 vCPUs (AMD EPYC).", "r²SCAN relaxation in our DFT code (206 atoms): 458 s on 16 vCPUs (AMD EPYC).", "r²SCAN single point in our DFT code (206 atoms): 525 s on 60 vCPUs (AMD EPYC).", "r²SCAN relaxation in our DFT code (216 atoms): 178 s on 60 vCPUs (AMD EPYC).", "r²SCAN single point in our DFT code (216 atoms): 309 s on 60 vCPUs (AMD EPYC)."]}